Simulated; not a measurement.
{"formula": "Rb2Pt3Se4", "space_group": "Fmmm", "property": "relaxed structure and formation energy", "method": {"name": "r²SCAN+rVV10", "program": "our DFT code"}, "notes": ["A learned potential took the relaxation's first steps, and DFT finished it. No distortion of lower symmetry was looked for, except any that an order of spins or orbitals brings, so the crystal may be unstable against one.", "The values with spin–orbit coupling rest on a further run, with no atom moved. All the others leave it out. In our tests on six compounds, our DFT code and VASP differed by 0.01 eV per atom on average in the coupling's effect on the formation energy.", "The hull is built from a list of measured and predicted phases of these elements, in the same method. Most of those were relaxed by a learned potential and then loosely by DFT, which in a few left the potential's cell as it was.", "In our tests the cohesive energies of 22 transition metals missed by 0.4 eV per atom on average, and a compound carries its elements' errors in proportion.", "A label such as Pt1 counts that element's sites, in the structure's order.", "The formation energy is relative to bcc Rb, fcc Pt and trigonal Se.", "The gap in r²SCAN+rVV10 is typically 20 to 30% too narrow, by our tests."], "structure": {"cell": {"a": 6.506, "b": 11.346, "c": 12.998}, "sites": [["Rb", "8i", 0, 0, 0.3568], ["Pt", "4a", 0, 0, 0], ["Pt", "8e", 0.25, 0.25, 0], ["Se", "16m", 0, 0.166, 0.1227]], "relaxed_in": "r²SCAN+rVV10", "before_relaxation": {"source": "a calculated one, made by putting other elements into a structure from the Materials Project or the Crystallography Open Database and relaxing it with the learned potential PET-OMat", "space_group": "Fmmm", "cell": {"a": 6.735, "b": 11.429, "c": 13.753}, "sites": [["Rb", "8i", 0, 0, 0.3573], ["Pt", "4a", 0, 0, 0], ["Pt", "8e", 0.25, 0.25, 0], ["Se", "16m", 0, 0.168, 0.115]]}}, "values": {"formation_energy_eV_per_atom": -0.764, "energy_above_hull_meV_per_atom": 15, "cohesive_energy_eV_per_atom": 4.19, "band_gap_eV": 1.16, "gap_is_direct": false, "least_direct_gap_eV": 1.32, "density_g_per_cm3": 7.42, "volume_Å3_per_atom": 26.65, "magnetic_order": "none", "formation_energy_with_spin_orbit_eV_per_atom": -0.738, "band_gap_with_spin_orbit_eV": 1.15, "least_direct_gap_with_spin_orbit_eV": 1.31, "dimensions_of_bonding": 3, "is_polar": false, "nearest_neighbours_Å": {"Pt–Se": 2.47, "Rb–Se": 3.58}, "neighbours": {"Rb": "8 Se (2 at 3.58, 4 at 3.77 and 2 at 3.80 Å), 1 Rb at 3.72 Å and 6 Pt (2 at 3.75 and 4 at 3.76 Å)", "Pt1": "4 Se at 2.47 Å [PtSe₄ square, angles 81 to 99°]", "Pt2": "4 Se at 2.47 Å [PtSe₄ square, angles 80 to 100°]", "Se": "3 Pt at 2.47 Å and 4 Rb (1 at 3.58, 2 at 3.77 and 1 at 3.80 Å)"}, "shortest_distances_of_other_pairs_Å": {"Pt–Pt": 3.25}, "lowest_mixture_of_other_formulas": [{"formula": "RbPt2Se3", "space_group": "R-3m", "share_of_atoms": 0.667, "formation_energy_eV_per_atom": -0.727, "structure_is_from": "the Materials Project"}, {"formula": "Rb2PtSe2", "space_group": "Immm", "share_of_atoms": 0.278, "formation_energy_eV_per_atom": -1.057, "structure_is_from": "the Materials Project"}, {"formula": "Pt", "share_of_atoms": 0.056}], "energy_above_that_mixture_meV_per_atom": 15}, "notes_on_the_results": {"notes": ["Through its 4 Se, each Pt shares edges with 4 Pt. That count leaves out Rb.", "Another structure of this formula, one built by analogy with a form of Rb₂Pd₃Se₄, in space group Fddd, lies 1 meV per atom below the crystal, which counts as a tie, and has nearly the same volume.", "No moments survive from a start with parallel spins.", "The band gap is indirect, from the zone-boundary point k = (0, 1, 1) to a point near k = (0.43, 0, 1). The least direct gap lies at a point near k = (0, 0.89, 1). Here k is in the reciprocal axes of the conventional cell."], "on_the_method": {"known_error": "On compounds with a large volume per atom in our tests, it missed measured formation enthalpies by 0.06 eV per atom and volumes by 1.7% on average. Its competing phases and elements may have used any of our builds. Put on one zero, their energies agreed within 0.13 meV per atom in nine of ten, but about one magnetic run in fifty ended in another state."}}, "run_times": {"relaxation_and_ground_state": ["The learned potential PET-MAD, first guess at the structure, which DFT may not use (9 atoms): 8 s on 4 vCPUs (AMD EPYC).", "Our DFT code, r²SCAN+rVV10 single point, 3 runs (9 atoms): from 12 s (3×3×3 k-mesh) to 25 s (192 k-points) on 4 vCPUs (Intel Xeon), summing to 55 s.", "Our DFT code, r²SCAN+rVV10 relaxation (9 atoms, 32 k-points, 5 steps): 22 s on 4 vCPUs (Intel Xeon).", "Our DFT code, r²SCAN+rVV10 single point with band energies, 3 runs (9 atoms, 45 k-points): from 9 s (bands at 11 k-points) to 35 s (bands at 60 k-points) on 4 vCPUs (Intel Xeon), summing to 66 s.", "Our DFT code, r²SCAN+rVV10+SOC single point with band energies (9 atoms, 3×3×3 k-mesh, bands at 13 k-points): 7 s on 16 vCPUs (AMD EPYC).", "Together these used 12 vCPU-minutes."]}}